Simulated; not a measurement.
{"formula": "Ag3IO6", "space_group": "C2/m", "property": "Bader charges", "method": {"name": "r²SCAN, with Bader's analysis of the density", "program": "our DFT code", "known_error": "In our tests on over 100 crystals, our DFT code's and VASP's mean charges of an element differed by 0.01 e in the median, and by about 0.3 e at most, in perchlorates, where our DFT code's match a calculation with all the electrons."}, "notes": ["Sites are numbered by element in the order of the structure's list, and are given only where an element's atoms differ by 0.05 e or more.", "A Bader charge is not an oxidation state: in a salt it's usually smaller, and in an alloy it also counts how the atoms share the space.", "Our own script averages the atoms' charges, and gives any maximum of the density on a bond between two like atoms of a non-metal or metalloid to those atoms.", "The values leave out spin–orbit coupling.", "The remaining notes are on the crystal's structure and ground state.", "r²SCAN puts Cu's and Ag's filled d levels too high, so such a compound's gap is typically 0.8 to 1.5 eV too narrow, and can close."], "structure": {"cell": {"a": 10.651, "b": 5.346, "c": 4.942, "beta": 111.27}, "sites": [["Ag", "2a", 0, 0, 0], ["Ag", "4i", 0.2281, 0, 0.7165], ["I", "2d", 0, 0.5, 0.5], ["O", "4i", 0.3385, 0, 0.1882], ["O", "8j", 0.0813, 0.2477, 0.3358]], "relaxed_in": "r²SCAN", "starting_structure": "a calculated one from the Alexandria database"}, "values": {"mean_charges_e": {"Ag": 0.93, "I": 3.5, "O": -1.05}, "charges_of_unlike_sites_e": {"Ag1": 1.13, "Ag2": 0.83, "O1": -1.09, "O2": -1.03}, "mean_basin_volumes_Å3": {"Ag": 16.5, "I": 8.9, "O": 12.1}}, "ground_state": {"method": "r²SCAN", "program": "our DFT code", "energy_above_hull_meV_per_atom": 53, "magnetic_order": "none"}, "run_times": {"this_property": ["Our DFT code, r²SCAN single point with Bader charges (10 atoms, 300 k-points): 18 s on 4 vCPUs (Intel Xeon)."]}}